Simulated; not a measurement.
{"formula": "GeSi3", "space_group": "P-4m2", "property": "quasiparticle band gap", "method": {"name": "G₀W₀ from r²SCAN, without phonons or spin–orbit coupling, but for the values that name the coupling", "program": "dft", "known_error": "In our tests on 44 semiconductors without heavy atoms, none an oxide, G₀W₀ from r²SCAN missed the measured band gap by 0.15 eV on average, and was more often too wide."}, "notes": ["Those differ slightly, which adds to the error of any difference between the runs, and can by itself fail a check.", "For the gap with spin–orbit coupling, each band edge is moved as the coupling moves it in r²SCAN.", "The DFT code gives the quasiparticle levels, and our own scripts extrapolate them in plane waves and k-points and interpolate them onto a denser mesh of k-points."], "values": {"band_gap_eV": 1.07, "gap_type": "indirect", "valence_top_at": "Γ", "conduction_bottom_at": "M", "least_direct_gap_eV": 1.35, "least_direct_gap_at": "Γ", "numerical_error_eV": 0.05, "quasiparticle_weight_at_valence_top": 0.78, "quasiparticle_weight_at_conduction_bottom": 0.79, "gap_between_the_same_states_in_r²SCAN_eV": 0.55, "gap_between_the_same_states_with_bare_exchange_eV": 5.4, "band_gap_with_spin_orbit_eV": 1.04, "least_direct_gap_with_spin_orbit_eV": 1.31}, "structure": {"cell": {"a": 3.885, "c": 5.493}, "sites": [["Ge", "1a", 0, 0, 0], ["Si", "1c", 0.5, 0.5, 0.5], ["Si", "2g", 0, 0.5, 0.2549]], "relaxed_in": "r²SCAN", "starting_structure": "an ordered model of a disordered alloy, made by putting other elements into a structure from the Materials Project or the Crystallography Open Database and relaxing it with the learned potential PET-OMat"}, "ground_state": {"method": "r²SCAN", "program": "dft", "energy_above_hull_meV_per_atom": 8, "band_gap_eV": 0.55, "magnetic_order": "none"}, "notes_on_the_results": {"notes": ["On 108 k-points, with the screening and the empty bands cut off at 100 eV, G₀W₀'s gap is an unconverged 0.91 eV. Extrapolating the mesh, from 64 and 108 points, changes that by 0.00 eV. Extrapolating the basis, by runs with harder PAW files and cutoffs of up to 400 eV on a coarser mesh, and by a remainder that is fitted to higher cutoffs in small cells, changes it by +0.16 eV. The numerical error is about ±0.05 eV, mostly from the basis."]}, "run_times": {"this_property": ["G₀W₀@r²SCAN quasiparticle energies with their ground state, 3 runs (4 atoms, 201 bands, 100 eV screening cutoff): from 5 s (4 k-points) to 26 s (108 k-points) on 4 vCPUs, summing to 45 s.", "G₀W₀@r²SCAN quasiparticle energies with their ground state, 3 runs (4 atoms, 4 k-points): from 14 s (412 bands, 165 eV screening cutoff) to 6.7 min (1,519 bands, 400 eV screening cutoff) on 4 vCPUs, summing to 7.6 min.", "r²SCAN single point with band energies (4 atoms, 256 k-points, bands at 26 k-points): 5 s on 4 vCPUs (Intel Xeon).", "r²SCAN+SOC single point with band energies (4 atoms, 245 k-points, with a search for the band edges over many further k-points): 5 s on 16 vCPUs (AMD EPYC).", "Together these used 35 vCPU-minutes."]}}